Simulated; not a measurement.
{"formula": "Y5Ta2O12", "space_group": "C2/m", "property": "phonon spectrum", "method": {"name": "harmonic phonons by finite displacements in r²SCAN", "program": "Our DFT code for the forces and phonopy 4.13 for the interpolation, with our own scripts for the force constants and sums", "known_error": "In our tests of r²SCAN, 11 of 136 crystals with a measured structure had an imaginary mode, and in 7 crystals whose lowest mode was at 20i to 73i cm⁻¹, VASP's lay within 9 cm⁻¹ of it."}, "notes": ["The force constants are from frozen waves at 6 distinct wavevectors, on a superlattice that is at least 11 Å across.", "The electrons are smeared by 0.15 eV, which weakens any anomaly that comes from the Fermi surface.", "The zone's boundary is listed only where a wave doubles the cell.", "In a metal an imaginary mode can depend on the functional: in our test on a compound without moments, one of about 70i cm⁻¹ in r²SCAN was a real 75 in PBEsol.", "The k-points can move a metal's low modes far: in our tests a denser mesh raised one by half in one metal, and made a large imaginary one real in another.", "The dispersion's lines are in the reciprocal axes of the conventional cell, and run from Γ up to the wave that doubles the primitive cell. A point with * is interpolated, which is least sure for the lowest branches, and can make a real mode imaginary.", "A negative frequency is an imaginary one.", "Wavevectors q are in the reciprocal axes of the conventional cell.", "The values leave out spin–orbit coupling."], "caution": "Some of these results are doubtful; see the notes after them.", "values": {"has_imaginary_modes": true, "most_imaginary_frequency_cm-1": -273, "most_imaginary_at": "q = (1/2, 1/2, 1/2)", "highest_frequency_cm-1": 770, "optical_frequencies_at_gamma_cm-1": [86, 104, 108, 130, 139, 142, 149, 170, 175, 179, 184, 186, 194, 205, 221, 240, 244, 255, 269, 270, 273, 287, 289, 300, 303, 304, 329, 331, 344, 353, 356, 375, 376, 380, 400, 416, 418, 440, 447, 463, 463, 493, 497, 500, 526, 530, 540, 553, 591, 603, 645, 685, 687, 770], "frequencies_at_zone_boundary_cm-1": {"q = (1/2, 1/2, 1/2)": [-273, -266, 83, 99, 111, 113, 114, 121, 140, 143, 156, 164, 168, 181, 191, 195, 197, 205, 219, 227, 228, 247, 264, 282, 292, 303, 314, 321, 327, 340, 344, 351, 362, 373, 377, 380, 388, 392, 406, 413, 422, 431, 447, 450, 451, 473, 478, 502, 530, 535, 556, 578, 600, 621, 696, 702, 707], "q = (1/2, 1/2, 0)": [-236, -217, 87, 94, 99, 104, 107, 115, 124, 143, 155, 155, 168, 171, 176, 200, 204, 215, 219, 224, 243, 255, 258, 278, 297, 312, 313, 316, 340, 340, 358, 364, 372, 375, 380, 381, 389, 393, 398, 406, 422, 430, 441, 446, 450, 456, 465, 503, 538, 548, 563, 592, 624, 645, 672, 701, 703], "q = (0, 0, 1/2)": [56, 65, 74, 89, 109, 121, 123, 126, 142, 144, 158, 161, 167, 190, 193, 201, 219, 223, 237, 243, 246, 258, 269, 270, 283, 288, 306, 317, 318, 333, 336, 355, 355, 356, 364, 380, 400, 401, 401, 417, 423, 455, 468, 469, 494, 496, 498, 521, 537, 539, 544, 580, 590, 614, 685, 734, 735], "q = (1, 0, 0)": [61, 81, 96, 96, 108, 108, 115, 137, 156, 160, 162, 169, 170, 172, 180, 194, 199, 221, 226, 237, 245, 262, 263, 265, 281, 294, 303, 318, 323, 331, 333, 336, 353, 363, 366, 386, 397, 413, 419, 426, 439, 452, 458, 479, 496, 509, 511, 525, 526, 536, 540, 562, 641, 664, 702, 707, 715], "q = (1, 0, 1/2)": [61, 76, 104, 107, 108, 112, 114, 132, 150, 152, 168, 168, 173, 179, 187, 200, 205, 210, 229, 239, 248, 251, 252, 258, 263, 290, 303, 314, 317, 326, 329, 341, 357, 359, 366, 393, 401, 418, 423, 430, 445, 452, 460, 477, 495, 505, 510, 513, 524, 536, 537, 565, 579, 685, 695, 707, 725]}, "dispersion_cm-1": {"(ζ, 0, 0)": {"ζ = 0": [0, 0, 0, 86, 104, 108, 130, 139, 142, 149, 170, 175, 179, 184, 186, 194, 205, 221, 240, 244, 255, 269, 270, 273, 287, 289, 300, 303, 304, 329, 331, 344, 353, 356, 375, 376, 380, 400, 416, 418, 440, 447, 463, 463, 493, 497, 500, 526, 530, 540, 553, 591, 603, 645, 685, 687, 770], "ζ = 1/2*": [43, 51, 86, 89, 106, 106, 121, 126, 152, 153, 167, 173, 175, 178, 183, 192, 207, 214, 239, 248, 250, 259, 262, 272, 282, 295, 308, 312, 314, 323, 331, 340, 352, 363, 371, 382, 399, 411, 417, 419, 431, 459, 461, 471, 496, 498, 503, 520, 530, 538, 564, 565, 627, 642, 688, 697, 749], "ζ = 1": [61, 81, 96, 96, 108, 108, 115, 137, 156, 160, 162, 169, 170, 172, 180, 194, 199, 221, 226, 237, 245, 262, 263, 265, 281, 294, 303, 318, 323, 331, 333, 336, 353, 363, 366, 386, 397, 413, 419, 426, 439, 452, 458, 479, 496, 509, 511, 525, 526, 536, 540, 562, 641, 664, 702, 707, 715]}, "(0, ζ, 0)": {"ζ = 0": [0, 0, 0, 86, 104, 108, 130, 139, 142, 149, 170, 175, 179, 184, 186, 194, 205, 221, 240, 244, 255, 269, 270, 273, 287, 289, 300, 303, 304, 329, 331, 344, 353, 356, 375, 376, 380, 400, 416, 418, 440, 447, 463, 463, 493, 497, 500, 526, 530, 540, 553, 591, 603, 645, 685, 687, 770], "ζ = 1/2*": [-238, -216, 77, 91, 94, 103, 110, 121, 121, 150, 154, 156, 166, 178, 184, 191, 194, 211, 216, 234, 248, 251, 260, 280, 296, 311, 318, 322, 322, 341, 361, 363, 367, 375, 378, 386, 389, 393, 400, 409, 423, 424, 438, 446, 449, 452, 476, 507, 533, 550, 559, 580, 645, 655, 660, 690, 712], "ζ = 1": [61, 81, 96, 96, 108, 108, 115, 137, 156, 160, 162, 169, 170, 172, 180, 194, 199, 221, 226, 237, 245, 262, 263, 265, 281, 294, 303, 318, 323, 331, 333, 336, 353, 363, 366, 386, 397, 413, 419, 426, 439, 452, 458, 479, 496, 509, 511, 525, 526, 536, 540, 562, 641, 664, 702, 707, 715]}, "(0, 0, ζ)": {"ζ = 0": [0, 0, 0, 86, 104, 108, 130, 139, 142, 149, 170, 175, 179, 184, 186, 194, 205, 221, 240, 244, 255, 269, 270, 273, 287, 289, 300, 303, 304, 329, 331, 344, 353, 356, 375, 376, 380, 400, 416, 418, 440, 447, 463, 463, 493, 497, 500, 526, 530, 540, 553, 591, 603, 645, 685, 687, 770], "ζ = 1/4*": [35, 39, 70, 82, 105, 105, 124, 136, 143, 144, 156, 169, 178, 190, 196, 203, 204, 219, 237, 245, 253, 263, 266, 272, 286, 288, 303, 309, 324, 331, 333, 339, 355, 358, 371, 377, 383, 400, 416, 417, 435, 452, 464, 465, 493, 496, 499, 523, 534, 539, 549, 591, 597, 616, 685, 710, 759], "ζ = 1/2": [56, 65, 74, 89, 109, 121, 123, 126, 142, 144, 158, 161, 167, 190, 193, 201, 219, 223, 237, 243, 246, 258, 269, 270, 283, 288, 306, 317, 318, 333, 336, 355, 355, 356, 364, 380, 400, 401, 401, 417, 423, 455, 468, 469, 494, 496, 498, 521, 537, 539, 544, 580, 590, 614, 685, 734, 735]}}, "density_of_states": {"bin_width_cm-1": 40, "percent_of_modes": [0, 2, 8, 8, 8, 7, 8, 6, 8, 9, 7, 7, 4, 5, 3, 2, 1, 4, 1, 0], "percent_imaginary": 2.3}, "mean_frequency_cm-1": null, "zero_point_energy_meV_per_atom": null, "vibrational_entropy_J_per_K_mol_atoms": null, "isochoric_heat_capacity_J_per_K_mol_atoms": null}, "structure": {"cell": {"a": 12.371, "b": 5.854, "c": 7.373, "beta": 107.43}, "sites": [["Y", "2a", 0, 0, 0], ["Y", "4i", 0.3014, 0, 0.1366], ["Y", "4i", 0.3082, 0, 0.6746], ["Ta", "4h", 0, 0.2424, 0.5], ["O", "4i", 0.0008, 0, 0.3068], ["O", "4i", 0.499, 0, 0.6946], ["O", "8j", 0.1542, 0.2504, 0.0741], ["O", "8j", 0.1649, 0.2656, 0.5845]], "relaxed_in": "r²SCAN", "starting_structure": "a calculated one from the Alexandria database"}, "ground_state": {"method": "r²SCAN", "program": "our DFT code", "energy_above_hull_meV_per_atom": 37, "magnetic_order": "none"}, "notes_on_the_results": {"notes": ["The imaginary modes weren't calculated again with more k-points, although too few can make one where the bands are steep.", "There are imaginary modes at 2 of the 6 wavevectors that were calculated. The lowest calculated mode is 273i cm⁻¹ at q = (1/2, 1/2, 1/2). It has 66% of its kinetic energy on Ta and 33% on O. O moves furthest. So the crystal, as calculated, would distort at 0 K.", "The sums over the modes don't count as values, since they need every mode to be real. With every imaginary mode, which is 2.3% of all, taken as a real one of the same size, the sums over the zone give a mean frequency of 335 cm⁻¹, a zero-point energy of 62.3 meV per atom, and at 298 K an entropy of 19.9 and a heat capacity of 19.7 J/(K·mol of atoms).", "It's calculated as a metal, without LO–TO splitting, so if the real crystal has a gap, the top of each band of modes may be too low."]}, "run_times": {"this_property": ["Our DFT code, r²SCAN single point, 150 runs: from 17 s (19 atoms, 192 k-points) to 1.9 min (38 atoms, 96 k-points) on 16 vCPUs (AMD EPYC), summing to 2.0 h.", "phonopy, phonon spectrum and thermal properties from given force constants (19 atoms): 3 s on 4 vCPUs (Intel Xeon).", "phonopy, phonon density of states from given force constants (19 atoms): 2 s on 4 vCPUs (Intel Xeon).", "phonopy, phonon dispersion from given force constants (19 atoms): 1 s on 4 vCPUs (Intel Xeon).", "Together these used 32 vCPU-hours."]}}